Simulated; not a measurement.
{"formula": "WMnAl2", "space_group": "P4mm", "property": "relaxed structure and formation energy", "method": {"name": "r²SCAN", "program": "dft", "known_error": "On alloys and other crystals with few anions or none in our tests, it missed measured formation enthalpies by 0.05 eV per atom and volumes by 1.5% on average. Its competing phases and elements may have used any of our builds. Put on one zero, their energies agreed within 0.13 meV per atom in nine of ten, but about one magnetic run in fifty ended in another state."}, "notes": ["A learned potential took the relaxation's first steps, and DFT finished it. No distortion of lower symmetry was looked for, except any that an order of spins or orbitals brings, so the crystal may be unstable against one.", "The values with spin–orbit coupling rest on a further run, with no atom moved. All the others leave it out.", "The hull is built from a list of measured and predicted phases of these elements, in the same method. Most of those were relaxed by a learned potential and then loosely by DFT, which in a few left the potential's cell as it was.", "In our tests the cohesive energies of 22 transition metals missed by 0.4 eV per atom on average, and a compound carries its elements' errors in proportion.", "The states at the Fermi level are averaged over about 0.1 eV.", "A label such as Al1 counts that element's sites, in the structure's order.", "The formation energy is relative to bcc W, antiferromagnetic δ-Mn (lower in r²SCAN than its usual form) and fcc Al.", "Our list of phases has no other structure of this formula, so none was compared."], "structure": {"cell": {"a": 3.014, "c": 5.985}, "sites": [["W", "1a", 0, 0, 0], ["Mn", "1b", 0.5, 0.5, 0.2394], ["Al", "1a", 0, 0, 0.4595], ["Al", "1b", 0.5, 0.5, 0.7324]], "relaxed_in": "r²SCAN", "before_relaxation": {"source": "a calculated one from the Alexandria database", "space_group": "P4mm", "cell": {"a": 3.036, "c": 6.029}, "sites": [["W", "1a", 0, 0, 0], ["Mn", "1b", 0.5, 0.5, 0.2404], ["Al", "1a", 0, 0, 0.4604], ["Al", "1b", 0.5, 0.5, 0.7338]]}}, "values": {"formation_energy_eV_per_atom": -0.092, "energy_above_hull_meV_per_atom": 142, "cohesive_energy_eV_per_atom": 4.69, "band_gap_eV": 0.0, "states_at_fermi_level_per_eV_per_atom": 0.25, "unenhanced_sommerfeld_coefficient_mJ_per_K2_per_mol_of_atoms": 0.59, "density_g_per_cm3": 8.94, "volume_Å3_per_atom": 13.59, "magnetic_order": "none", "formation_energy_with_spin_orbit_eV_per_atom": -0.083, "band_gap_with_spin_orbit_eV": 0.0, "states_at_fermi_level_with_spin_orbit_per_eV_per_atom": 0.26, "dimensions_of_bonding": 3, "is_polar": true, "nearest_neighbours_Å": {"Mn–Al": 2.51, "W–Mn": 2.57, "W–Al": 2.67}, "neighbours": {"W": "4 Mn at 2.57 Å, 5 Al (4 at 2.67 and 1 at 2.75 Å) and 4 W at 3.01 Å", "Mn": "6 Al (4 at 2.51, 1 at 2.95 and 1 at 3.03 Å), 4 W at 2.57 Å and 4 Mn at 3.01 Å", "Al1": "4 Mn at 2.51 Å, 8 Al (4 at 2.69 and 4 at 3.01 Å) and 1 W at 2.75 Å", "Al2": "4 W at 2.67 Å, 8 Al (4 at 2.69 and 4 at 3.01 Å) and 2 Mn at 2.95 and 3.03 Å"}, "lowest_mixture_of_other_formulas": [{"formula": "MnAl", "space_group": "P4/mmm", "share_of_atoms": 0.5, "formation_energy_eV_per_atom": -0.324, "structure_is_from": "the Materials Project"}, {"formula": "W3Al8", "space_group": "C2/m", "share_of_atoms": 0.262, "formation_energy_eV_per_atom": -0.2, "structure_is_by_analogy": true}, {"formula": "W3Al", "space_group": "Pm-3n", "share_of_atoms": 0.238, "formation_energy_eV_per_atom": -0.082, "structure_is_by_analogy": true}], "energy_above_that_mixture_meV_per_atom": 142}, "notes_on_the_results": {"notes": ["No lower state came from starting with parallel or opposed spins."]}, "run_times": {"relaxation_and_ground_state": ["The learned potential PET-OMat, first guess at the structure, which DFT may not use (4 atoms): 6 s on 4 vCPUs (Intel Xeon).", "r²SCAN single point, 14 runs: from 6 s (4 atoms, 576 k-points, light settings) to 26 s (8 atoms, 288 k-points, spin-polarised, light settings) on 4 vCPUs (AMD EPYC), summing to 3.3 min.", "r²SCAN single point (16 atoms, 150 k-points, spin-polarised, light settings): 16 s on 16 vCPUs (AMD EPYC).", "r²SCAN relaxation, 3 runs (4 atoms): from 12 s (648 k-points, 6 steps) to 39 s (576 k-points, spin-polarised, 15 steps) on 4 vCPUs (AMD EPYC), summing to 88 s.", "r²SCAN relaxation, 5 runs: from 11 s (4 atoms, 3,872 k-points, 5 steps) to 25 s (8 atoms, 288 k-points, spin-polarised, 11 steps) on 16 vCPUs, summing to 94 s.", "r²SCAN single point (4 atoms, 512 k-points, spin-polarised, light settings): 16 s on 4 vCPUs (AMD EPYC).", "r²SCAN single point with band energies (4 atoms, 810 k-points, bands at 364 k-points): 14 s on 4 vCPUs (AMD EPYC).", "r²SCAN single point with density of states (4 atoms, 2,744 k-points): 16 s on 4 vCPUs (AMD EPYC).", "r²SCAN+SOC single point with density of states (4 atoms, 2,744 k-points): 18 s on 16 vCPUs (AMD EPYC).", "Together these used 57 vCPU-minutes."]}}